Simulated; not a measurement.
{"formula": "Ti5GaSn3", "space_group": "P6_3/mcm", "property": "altermagnetism and spin splitting", "method": {"name": "r²SCAN", "program": "dft", "known_error": "Its classing of a given order agreed with a second analysis for all 137 antiferromagnets in our tests, so it is as sure as the calculated order and structure."}, "notes": ["The values leave out spin–orbit coupling."], "caution": "The crystal's structure or ground state is in some doubt; see the notes after the results.", "values": {"is_altermagnet": false, "largest_spin_moment_within_a_sphere_μB": 0.3}, "structure": {"cell": {"a": 8.217, "c": 5.557}, "sites": [["Ti", "4d", "1/3", "2/3", 0], ["Ti", "6g", 0.2668, 0, 0.25], ["Ga", "2b", 0, 0, 0], ["Sn", "6g", 0.6116, 0, 0.25]], "relaxed_in": "r²SCAN", "starting_structure": "a calculated one from the Alexandria database"}, "ground_state": {"method": "r²SCAN", "program": "dft", "energy_above_hull_meV_per_atom": 0, "magnetic_order": "antiferromagnetic"}, "notes_on_the_results": {"notes": ["In the calculated order, spins are opposed in half of the Ti1–Ti1 pairs at 2.78 Å. An element's sites are numbered as they come in the structure. The real crystal's pattern can be another.", "It isn't an altermagnet, since a translation takes one spin's atoms to the other's, which makes the two spins' bands the same at every k-point. None of the orders that were searched is one.", "The remaining notes are on the crystal's structure and ground state.", "DFT often gives a metal weak moments that the real one lacks, so this one's may not be real."]}}